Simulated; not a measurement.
{"formula": "AuGeF6", "space_group": "P-1", "property": "Mössbauer parameters", "of": {"nucleus": "197Au"}, "method": {"name": "r²SCAN+rVV10", "program": "dft", "known_error": "Those of linear gold(I) were 11 to 38% too small, and those of square-planar gold(III) up to 1.9 mm/s off, most of all where the measured one is near zero. These runs use the DFT code's usual PAW data, as the ground state did."}, "notes": ["The hyperfine field rests on the calculated magnetic order, leaves out its orbital and dipolar parts, which can be as large, and isn't given as a value. It has hardly been tested at this nucleus, and may be several times off.", "Spin–orbit coupling is left out, which can move the gradients at and beside Au. In our tests it moved some heavy elements' by next to nothing, and Bi's in Bi₂Se₃ by over half.", "The gradients are those of the magnetic state, whose order, uneven filling of the orbitals or slight distortion can give a site a gradient or an asymmetry that the structure's symmetry forbids.", "The line was fitted to shifts from −1.47 to +2.45 mm/s, so one outside that range may be further off.", "The remaining notes are on the crystal's structure and ground state.", "Without a U, the gap in r²SCAN+rVV10 of a compound with moments on an open d shell can be several times too narrow.", "With spin–orbit coupling a gap in r²SCAN+rVV10 is usually too narrow, so it needn't be nearer the real one than the gap without.", "r²SCAN+rVV10 can choose the wrong magnetic order, or give one to a crystal that really has none."], "values": {"sites": {"Au": {"isomer_shift_mm_per_s": null, "quadrupole_splitting_mm_per_s": -2.98, "Vzz_1e21_V_per_m2": -27.9, "asymmetry": 0.2, "Vzz_axis": "at 87° to its shortest bond (to F)", "contact_hyperfine_field_T": null}}}, "structure": {"cell": {"a": 4.89, "b": 5.039, "c": 5.246, "alpha": 112.45, "beta": 91.29, "gamma": 117.49}, "sites": [["Au", "1a", 0, 0, 0], ["Ge", "1f", 0.5, 0, 0.5], ["F", "2i", 0.1396, 0.6318, 0.3044], ["F", "2i", 0.2952, 0.1719, 0.7411], ["F", "2i", 0.4416, 0.181, 0.2735]], "relaxed_in": "r²SCAN+rVV10", "starting_structure": "a calculated one from the Alexandria database"}, "ground_state": {"method": "r²SCAN+rVV10", "program": "dft", "energy_above_hull_meV_per_atom": 0, "magnetic_order": "antiferromagnetic"}, "notes_on_the_results": {"notes": ["The parameters are for atoms at rest. Velocities are for the γ ray of 77.3 keV. The splitting has the sign of eQVzz, for the ground level's tabulated quadrupole moment Q of +547 mb (Stone, IAEA, INDC(NDS)-0833, 2021).", "At Au the isomer shift comes out as −6.43 mm/s.", "At Au the calculation gives a contact hyperfine field of size 164.1 T.", "By Löwdin's projections in the DFT code, Au's d orbitals hold 9.22 electrons, and dxy + dx²−y² − (dxz + dyz)/2 − dz² is −0.64, with z along the axis of Vzz. These counts move charge from anions to cations, so they compare only between sites with like neighbours, and to about 0.03 electron. A positive imbalance makes Vzz more positive, but uneven p orbitals, which aren't counted, often outweigh it.", "The isomer shift is against a source in Pt, from the density at the nucleus by a straight line that is fitted to the measured shifts of 12 sites. It misses those by nearly a fifth of their range, so the shift isn't given as a value."]}, "run_times": {"this_property": ["r²SCAN+rVV10 single point with electric field gradients (16 atoms, 216 k-points, spin-polarised): 62 s on 16 vCPUs (Intel Xeon).", "r²SCAN+rVV10 single point (16 atoms, 216 k-points, spin-polarised): 44 s on 16 vCPUs (AMD EPYC).", "Together these used 28 vCPU-minutes."]}}